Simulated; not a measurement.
{"formula": "C12H16Cl2N4Ni", "space_group": "P2_1/c", "property": "orbital make-up of the electronic states", "method": {"name": "r²SCAN+rVV10, with Löwdin's projections of the states", "program": "our DFT code", "known_error": "In our tests on 61 crystals, our DFT code and VASP agreed within 0.05 eV on a centre and 1 point on a share nine times in ten, but another choice of orbitals often changes a share by 10 to 60% of itself, and typically moves a centre by 0.1 eV, or by 0.3 for an early metal's d and 0.7 for a metal's p."}, "notes": ["Our DFT code projects the states on free atoms' orbitals, made orthogonal by Löwdin's method, and our own script averages over energy, so counts and shares are approximate.", "A shell's centre is the mean energy of the middle 80% of its filled states, over all its element's atoms, and its marks are the means around their 10% and 90% points. Its count includes its share of the bonds, so a formally empty shell has one too.", "Energies are from the valence-band top, and states are counted down to −12 eV. A shell may have gaps between its marks, so its centre is a mean and needn't be a level. Weight in a distant band can pull a mark far out, and the centre too.", "The shares of the highest filled and the lowest empty state are means over any states that are degenerate with them. Those within 0.3 eV can differ, since a flatter band nearby can outweigh that state.", "The rest of the states lies in shells that aren't named, such as most elements' outer s, or in no orbital, as between the atoms. Most metals' empty p shells aren't projected on, so their neighbours' counts and shares take in part of that weight.", "The remaining notes are on the crystal's structure and ground state.", "Without a U, the gap in r²SCAN+rVV10 of a compound with moments on an open d shell can be several times too narrow.", "r²SCAN+rVV10 can choose the wrong magnetic order, or give one to a crystal that really has none."], "caution": "Some of these results are doubtful; see the notes after them.", "structure": {"cell": {"a": 11.371, "b": 5.626, "c": 11.797, "beta": 114.54}, "sites": [["N", "4e", 0.1425, 0.1445, 0.1604], ["N", "4e", 0.159, 0.6772, 0.497], ["H", "4e", 0.1119, 0.1926, 0.2277], ["H", "4e", 0.1367, 0.6596, 0.9546], ["H", "4e", 0.1686, 0.2954, 0.1291], ["H", "4e", 0.1865, 0.5668, 0.444], ["H", "4e", 0.3146, 0.0813, 0.3974], ["H", "4e", 0.3453, 0.0116, 0.601], ["H", "4e", 0.473, 0.7492, 0.4754], ["H", "4e", 0.4876, 0.0484, 0.8248], ["Ni", "2a", 0, 0, 0], ["C", "4e", 0.2439, 0.5273, 0.7076], ["C", "4e", 0.2519, 0.695, 0.6232], ["C", "4e", 0.3244, 0.5476, 0.8335], ["C", "4e", 0.34, 0.619, 0.1664], ["C", "4e", 0.4118, 0.7649, 0.3765], ["C", "4e", 0.4198, 0.598, 0.293], ["Cl", "4e", 0.0402, 0.1847, 0.3784]], "relaxed_in": "r²SCAN+rVV10", "starting_structure": "a measured one from the Crystallography Open Database"}, "values": {"filled_shells": {"N 2p": {"electrons_per_atom": 4.1, "centre_eV": -6.37, "lower_mark_eV": -9.4, "upper_mark_eV": -2.3}, "H 1s": {"electrons_per_atom": 0.6, "centre_eV": -7.14, "lower_mark_eV": -10.3, "upper_mark_eV": -4.1}, "Ni 3d": {"electrons_per_atom": 8.3, "centre_eV": -1.65, "lower_mark_eV": -4.3, "upper_mark_eV": -0.5}, "C 2p": {"electrons_per_atom": 2.8, "centre_eV": -5.65, "lower_mark_eV": -10.3, "upper_mark_eV": -1.8}, "Cl 3p": {"electrons_per_atom": 5.7, "centre_eV": -2.11, "lower_mark_eV": -3.3, "upper_mark_eV": -1.1}}, "shares_within_0.3_eV_of_the_valence_band_top_percent": {"N 2p": 42, "Ni 3d": 41, "C 2p": 9, "Cl 3p": 2, "H 1s": 1, "the rest": 6}, "shares_within_0.3_eV_of_the_conduction_band_bottom_percent": {"Ni 3d": 70, "Cl 3p": 11, "C 2p": 9, "N 2p": 4, "H 1s": 1, "the rest": 5}, "shares_of_the_highest_filled_state_percent": {"N 2p": 43, "Ni 3d": 40, "C 2p": 10, "H 1s": 1, "the rest": 6}, "shares_of_the_lowest_empty_state_percent": {"Ni 3d": 63, "C 2p": 17, "Cl 3p": 10, "N 2p": 2, "H 1s": 1, "the rest": 6}, "other_spins_edge_below_the_valence_band_top_eV": 0.64, "other_spins_edge_above_the_conduction_band_bottom_eV": 0.37, "top_and_bottom_have_opposite_spins": true}, "ground_state": {"method": "r²SCAN+rVV10", "program": "our DFT code", "energy_above_hull_meV_per_atom": 139, "magnetic_order": "ferromagnetic", "kind_of_order_is_decided_in_this_method": false}, "notes_on_the_results": {"notes": ["What a shell has below the lowest energy that is counted, as in the 2s bands of N, O and F, is left out, so its count can be short. That limit may run through a band here, so the marks and centres of H 1s and C 2p may depend on it.", "The remaining notes are on the crystal's structure and ground state.", "Its volume ends 6% smaller than in the measured structure from which it began. The calculation leaves out thermal and zero-point expansion.", "The magnetic order is undecided, since the lowest states are too close to rank with confidence.", "The gap depends on the order: in r²SCAN+rVV10 and on the same k-points, another state, with opposed spins and no net moment, has a gap that is 0.07 eV wider."]}, "run_times": {"this_property": ["Our DFT code, r²SCAN+rVV10 single point with density of states (70 atoms, 45 k-points, 360-point k-mesh for the density of states, spin-polarised): 11 min on 16 vCPUs (Intel Xeon)."]}}